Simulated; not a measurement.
{"formula": "Li4Ba3Si2N6", "space_group": "C2/m", "property": "Bader charges", "method": {"name": "r²SCAN, with Bader's analysis of the density", "program": "our DFT code", "known_error": "In our tests on over 100 crystals, our DFT code's and VASP's mean charges of an element differed by 0.01 e in the median, and by about 0.3 e at most, in perchlorates, where our DFT code's match a calculation with all the electrons."}, "notes": ["A Bader charge is not an oxidation state: in a salt it's usually smaller, and in an alloy it also counts how the atoms share the space.", "Our own script averages the atoms' charges, and gives any maximum of the density on a bond between two like atoms of a non-metal or metalloid to those atoms.", "The remaining notes are on the crystal's structure and ground state.", "The gap in r²SCAN is typically 20 to 30% too narrow, by our tests."], "values": {"mean_charges_e": {"Li": 0.87, "Ba": 1.35, "Si": 3.05, "N": -2.27}, "mean_basin_volumes_Å3": {"Li": 3.2, "Ba": 23.3, "Si": 3.7, "N": 18.5}}, "structure": {"cell": {"a": 6.55, "b": 9.589, "c": 6.404, "beta": 90.83}, "sites": [["Li", "8j", 0.139, 0.3253, 0.1169], ["Ba", "2a", 0, 0, 0], ["Ba", "4h", 0, 0.191, 0.5], ["Si", "4i", 0.3993, 0, 0.324], ["N", "4i", 0.3325, 0, 0.6098], ["N", "8j", 0.182, 0.349, 0.8029]], "relaxed_in": "r²SCAN", "starting_structure": "a calculated one from the Open Quantum Materials Database"}, "ground_state": {"method": "r²SCAN", "program": "our DFT code", "energy_above_hull_meV_per_atom": 20, "magnetic_order": "none"}, "run_times": {"this_property": ["Our DFT code, r²SCAN single point with Bader charges (15 atoms, 192 k-points): 36 s on 4 vCPUs (Intel Xeon)."]}}